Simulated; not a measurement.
{"material": "amorphous SiO₂/largely crystalline HfO₂ with an oxide layer of 50% Ge and 50% Sr, at 3.6×10¹⁴ cations/cm²", "family": "thinner and thicker dipole layers between amorphous silica and largely crystalline hafnia", "design": {"dopant": "Sr", "codopant": "Ge", "share": 50, "cations": 4}, "added_cations_1e14_per_cm2": {"Ge": 1.81, "Sr": 1.81}, "method": "Learned potentials made this structure. NEP89 quenched the two films, and PET-MAD relaxed them, and then, with every mass set to 25 u, melted the middle of the stack at 5000 K, held it at 3200 K for 4.5 ps, cooled it to 1400 K in 9 ps and then to 100 K, and relaxed it. r²SCAN at 500 eV (PAW, Γ point, dipole correction) then relaxed it for up to 12 steps, towards 0.12 eV/Å. Atoms tagged 0 stayed where the potentials put them, and those tagged 2 moved as one body. The undoped stacks' and crystalline oxides' values were calculated beforehand in the DFT code, with the same PAW files. A threshold shift is the vacuum step of a blank, which is the same stack with a layer of HfO₂, less this stack's. The blank's layer has as many cations as this one. What HSE06 adds to the blank is taken from a blank with eight. No cell was tested for whether bonds still join the silica to the hafnia.", "check_against_measurements": "At this dose the method failed its check. With La, Al and Y, mean shifts from the blank were 0.165 V off, where predicting no shift gives 0.166, though the three came out in the measured order. From the stack with no layer, which wasn't the check's zero, they were 0.05 V off. The measured values were interpolated or scaled from other doses, and the other elements and quantities are unchecked at this one. No measured shift was compared for Ge. Measured with Sr alone, in other stacks: the most negative of five caps of unknown dose (Kirsch et al., Applied Physics Letters, 2008), whose shifts were 0.25 to 0.6 V in size (Sivasubramani et al., VLSI Symposium 2007).", "limits": "There is no silicon channel, gate metal or fixed charge, and the layer was put at the interface by hand. The potentials have no explicit long-range electrostatics. PET-MAD's energies favour large dipoles more than r²SCAN's do, so it probably exaggerates differences between layers. The slab's free faces can set its gap. The melt's height is fixed by an assumed volume for each oxide, which the added thickness mostly repeats.", "note": "This is one small glass. Its step scatters from glass to glass by 0.6 to 1.2 V, depending on the layer, so only the mean of many is a prediction. A state's shares are as the DFT code divides it among the atoms, and another division would give other shares.", "zero_of_the_shifts": "The blank only adds HfO₂ to HfO₂, which should shift nothing, yet its vacuum step lies 0.21 ± 0.05 V from that of the stack with no layer, for an unknown cause. So the zero of these shifts is unsure by about that much, and those from the blank were mostly more negative than the measured ones.", "threshold_shift_of_all_cells_V": {"mean": -0.44, "standard_error": 0.072, "cells": 128, "mean_from_the_stack_with_no_layer": -0.226}, "r2SCAN": {"vacuum_step_hafnia_less_silica_eV": -1.158, "slab_gap_eV": 3.949, "highest_filled_state_shares": {"Si": 0.0, "O": 0.95, "Hf": 0.05, "Sr": 0.0, "Ge": 0.0}, "lowest_empty_state_shares": {"Si": 0.01, "O": 0.48, "Hf": 0.41, "Sr": 0.01, "Ge": 0.08}, "threshold_shift_V": -1.006, "largest_force_left_eV_per_angstrom": 0.05, "dopants": {"Ge": {"effective_coordination_number": 4.24, "oxygen_bond_angstrom": 1.778, "share_of_its_oxygens_on_Si": 0.12, "share_of_its_oxygens_on_Hf": 0.62}, "Sr": {"effective_coordination_number": 4.89, "oxygen_bond_angstrom": 2.464, "share_of_its_oxygens_on_Si": 0.3, "share_of_its_oxygens_on_Hf": 0.5}}, "Si_O_Si_bridges": 44, "oxygens_on_one_Si": 8, "O_O_bonds": 0}, "structure_from_the_learned_potentials": {"cell_angstrom": [10.5, 10.5, 28.0], "elements": "Si Si O O Si O Si O O O O O Si O O O Si O O O O Si O O Si O O O O O Si O O O O O O Si O O Si O O O Si O O O O O O Si O Si O O O Si O Si Si O Si Si Si Si Si O Si O Si O O O O Hf O Hf O O Hf O O Hf Hf Hf O Hf Hf O Hf O O O O O O O O Hf Hf O O O Hf Hf O Hf O O O O O Hf O O Hf Hf O O O Hf O O O O O Hf O O O Hf Hf O O O O Hf Hf Hf O O O O Sr O O O Ge Sr O Ge O O", "tags": "1110110010101001010011110011100110001110111001110010000001111010000001102221222211111211211112222121222122122211211222111121112111222122112121211111111111", "positions_angstrom": [[6.849, 4.256, 14.572], [10.245, 3.483, 11.74], [9.641, 7.776, 9.985], [8.092, 8.083, 7.832], [0.185, 2.717, 9.1], [5.924, 7.657, 12.367], [3.524, 4.917, 7.857], [3.116, 3.634, 6.913], [1.41, 9.379, 9.998], [4.098, 6.416, 5.365], [4.136, 3.116, 11.456], [0.769, 2.7, 5.936], [10.477, 8.953, 10.766], [2.774, 8.664, 6.335], [2.64, 6.227, 7.498], [7.703, 1.408, 9.734], [5.498, 5.743, 5.997], [1.036, 2.627, 12.245], [1.29, 6.825, 5.409], [4.812, 10.078, 5.929], [3.926, 8.494, 10.479], [4.444, 4.483, 10.636], [10.041, 4.77, 12.668], [3.364, 0.558, 10.791], [6.309, 0.128, 6.123], [5.06, 5.32, 7.504], [5.952, 7.006, 9.832], [4.225, 5.9, 11.468], [3.41, 4.55, 9.406], [6.863, 2.955, 7.567], [2.055, 2.389, 6.892], [5.242, 1.841, 9.509], [0.733, 4.203, 15.045], [10.346, 6.828, 7.75], [1.585, 2.335, 8.45], [8.13, 5.674, 8.845], [9.315, 10.085, 11.074], [6.487, 1.147, 13.522], [5.518, 1.024, 12.206], [6.619, 6.899, 5.941], [8.992, 1.121, 10.66], [10.301, 1.323, 9.751], [7.708, 5.952, 11.424], [3.594, 10.123, 8.364], [2.75, 7.057, 6.104], [0.094, 3.907, 10.194], [6.003, 4.432, 10.133], [1.087, 9.69, 14.633], [6.418, 1.572, 5.364], [9.166, 7.465, 5.51], [7.88, 0.497, 13.447], [3.431, 10.082, 6.758], [10.021, 4.987, 5.999], [7.791, 7.989, 6.224], [2.642, 0.963, 6.394], [6.151, 4.342, 5.39], [6.517, 0.387, 7.708], [4.929, 7.38, 11.058], [0.375, 8.41, 12.224], [3.02, 9.741, 9.881], [4.591, 1.6, 10.982], [9.66, 3.036, 7.919], [6.967, 5.73, 9.998], [9.029, 7.041, 8.671], [10.364, 6.546, 6.14], [6.956, 3.012, 5.933], [6.589, 1.735, 8.594], [8.534, 3.008, 5.537], [9.867, 3.431, 6.344], [9.019, 2.376, 11.73], [7.167, 6.626, 12.798], [7.341, 9.453, 5.671], [5.965, 7.355, 22.63], [8.357, 9.104, 20.622], [3.157, 0.354, 22.577], [1.692, 2.8, 14.039], [5.636, 2.105, 20.819], [9.774, 0.351, 21.108], [5.964, 0.355, 22.63], [3.108, 9.106, 20.62], [9.862, 5.687, 14.44], [3.034, 1.314, 14.689], [8.378, 4.272, 14.849], [0.016, 3.351, 16.763], [4.621, 2.629, 15.063], [7.108, 9.104, 22.207], [7.132, 6.738, 18.07], [8.103, 2.204, 18.549], [4.523, 7.355, 21.103], [0.701, 1.689, 15.411], [0.236, 9.229, 18.334], [8.948, 2.105, 16.804], [1.674, 3.041, 17.747], [5.636, 5.604, 20.818], [3.107, 2.106, 20.621], [0.715, 0.351, 22.633], [3.107, 5.608, 20.621], [1.788, 7.993, 18.023], [8.405, 3.856, 22.582], [5.478, 5.44, 17.976], [1.86, 5.602, 22.208], [5.964, 3.856, 22.632], [0.385, 9.103, 20.82], [8.379, 7.002, 13.77], [7.11, 5.604, 22.208], [1.86, 2.102, 22.208], [6.342, 2.854, 13.791], [7.109, 2.104, 22.208], [0.715, 3.853, 22.636], [3.155, 3.854, 22.576], [4.239, 0.514, 18.868], [9.506, 7.469, 19.012], [8.357, 2.106, 20.624], [3.674, 8.003, 17.586], [9.041, 9.077, 17.134], [3.157, 7.355, 22.579], [9.772, 7.352, 21.108], [4.524, 3.856, 21.104], [9.64, 0.334, 19.076], [5.734, 0.81, 15.002], [7.156, 4.081, 18.313], [8.753, 5.565, 18.439], [0.385, 5.602, 20.821], [3.555, 9.745, 16.341], [9.656, 3.708, 18.889], [1.264, 0.099, 17.316], [0.384, 2.103, 20.823], [3.253, 2.356, 18.583], [4.624, 7.019, 19.02], [7.022, 0.486, 18.167], [0.716, 7.352, 22.633], [1.861, 9.101, 22.207], [9.772, 3.852, 21.109], [0.947, 6.912, 14.462], [8.406, 7.355, 22.583], [8.406, 0.353, 22.581], [4.4, 3.949, 18.929], [7.63, 8.808, 18.456], [4.524, 0.356, 21.105], [5.268, 0.229, 17.13], [5.635, 9.105, 20.817], [5.778, 8.849, 17.492], [8.357, 5.606, 20.623], [4.246, 6.378, 16.604], [9.301, 0.116, 15.218], [3.147, 8.2, 13.223], [3.389, 3.86, 14.164], [4.395, 2.136, 16.933], [2.05, 0.189, 15.738], [3.906, 6.222, 14.166], [6.296, 5.468, 13.622], [1.498, 8.311, 13.558], [5.79, 4.234, 15.835], [9.755, 5.349, 16.745]]}, "structure_after_r2SCAN": {"cell_angstrom": [10.5, 10.5, 28.0], "elements": "Si Si O O Si O Si O O O O O Si O O O Si O O O O Si O O Si O O O O O Si O O O O O O Si O O Si O O O Si O O O O O O Si O Si O O O Si O Si Si O Si Si Si Si Si O Si O Si O O O O Hf O Hf O O Hf O O Hf Hf Hf O Hf Hf O Hf O O O O O O O O Hf Hf O O O Hf Hf O Hf O O O O O Hf O O Hf Hf O O O Hf O O O O O Hf O O O Hf Hf O O O O Hf Hf Hf O O O O Sr O O O Ge Sr O Ge O O", "tags": "1110110010101001010011110011100110001110111001110010000001111010000001102221222211111211211112222121222122122211211222111121112111222122112121211111111111", "positions_angstrom": [[6.713, 4.124, 14.53], [10.225, 3.416, 11.756], [9.616, 7.769, 9.977], [8.092, 8.083, 7.832], [0.179, 2.694, 9.101], [5.904, 7.622, 12.391], [3.524, 4.917, 7.857], [3.116, 3.634, 6.913], [1.403, 9.347, 10.001], [4.098, 6.416, 5.365], [4.129, 3.129, 11.439], [0.769, 2.7, 5.936], [10.474, 8.913, 10.766], [2.774, 8.664, 6.335], [2.64, 6.227, 7.498], [7.681, 1.374, 9.74], [5.498, 5.743, 5.997], [0.994, 2.531, 12.264], [1.29, 6.825, 5.409], [4.812, 10.078, 5.929], [3.933, 8.534, 10.514], [4.44, 4.491, 10.617], [10.024, 4.673, 12.725], [3.276, 0.605, 10.732], [6.309, 0.128, 6.123], [5.06, 5.32, 7.504], [5.958, 7.025, 9.839], [4.209, 5.911, 11.438], [3.392, 4.551, 9.4], [6.863, 2.955, 7.567], [2.055, 2.389, 6.892], [5.225, 1.855, 9.483], [0.59, 4.075, 15.15], [10.346, 6.828, 7.75], [1.585, 2.335, 8.45], [8.13, 5.674, 8.845], [9.34, 10.062, 11.102], [6.334, 1.033, 13.478], [5.4, 0.95, 12.144], [6.619, 6.899, 5.941], [8.979, 1.08, 10.654], [10.27, 1.289, 9.716], [7.685, 5.923, 11.44], [3.594, 10.123, 8.364], [2.75, 7.057, 6.104], [0.09, 3.86, 10.221], [5.993, 4.444, 10.106], [0.883, 9.578, 14.54], [6.418, 1.572, 5.364], [9.166, 7.465, 5.51], [7.736, 0.402, 13.385], [3.431, 10.082, 6.758], [10.021, 4.987, 5.999], [7.791, 7.989, 6.224], [2.642, 0.963, 6.394], [6.151, 4.342, 5.39], [6.517, 0.387, 7.708], [4.927, 7.394, 11.062], [0.347, 8.259, 12.178], [3.0, 9.744, 9.875], [4.528, 1.61, 10.934], [9.66, 3.036, 7.919], [6.965, 5.739, 9.997], [9.029, 7.041, 8.671], [10.364, 6.546, 6.14], [6.956, 3.012, 5.933], [6.589, 1.735, 8.594], [8.534, 3.008, 5.537], [9.867, 3.431, 6.344], [8.99, 2.329, 11.723], [7.104, 6.547, 12.821], [7.341, 9.453, 5.671], [5.634, 7.08, 22.583], [8.026, 8.829, 20.576], [2.826, 0.079, 22.53], [1.517, 2.694, 14.102], [5.305, 1.83, 20.772], [9.443, 0.076, 21.061], [5.633, 0.08, 22.583], [2.777, 8.831, 20.573], [9.748, 5.558, 14.512], [2.826, 1.208, 14.801], [8.25, 4.1, 14.773], [-0.239, 3.132, 16.77], [4.48, 2.478, 15.083], [6.778, 8.829, 22.16], [6.833, 6.491, 18.033], [7.789, 1.973, 18.493], [4.192, 7.08, 21.056], [0.447, 1.535, 15.389], [-0.066, 8.948, 18.277], [8.67, 1.9, 16.764], [1.426, 2.744, 17.728], [5.305, 5.329, 20.771], [2.776, 1.831, 20.574], [0.384, 0.076, 22.586], [2.776, 5.333, 20.574], [1.489, 7.73, 17.977], [8.074, 3.581, 22.535], [5.181, 5.211, 17.949], [1.53, 5.327, 22.161], [5.634, 3.581, 22.585], [0.054, 8.828, 20.773], [8.281, 6.9, 13.841], [6.779, 5.329, 22.161], [1.529, 1.827, 22.161], [6.184, 2.723, 13.784], [6.778, 1.829, 22.161], [0.384, 3.578, 22.589], [2.825, 3.579, 22.529], [3.954, 0.234, 18.797], [9.196, 7.215, 18.966], [8.026, 1.831, 20.577], [3.371, 7.759, 17.536], [8.748, 8.8, 17.054], [2.826, 7.08, 22.532], [9.442, 7.077, 21.061], [4.193, 3.581, 21.057], [9.31, 0.019, 19.027], [5.539, 0.638, 14.923], [6.858, 3.83, 18.287], [8.443, 5.322, 18.412], [0.054, 5.328, 20.774], [3.262, 9.537, 16.313], [9.36, 3.452, 18.845], [0.91, -0.164, 17.242], [0.053, 1.828, 20.776], [3.025, 2.091, 18.539], [4.314, 6.785, 18.972], [6.748, 0.237, 18.101], [0.386, 7.077, 22.586], [1.531, 8.826, 22.16], [9.442, 3.577, 21.062], [0.821, 6.793, 14.484], [8.075, 7.08, 22.536], [8.075, 0.078, 22.534], [4.104, 3.713, 18.906], [7.35, 8.578, 18.398], [4.193, 0.081, 21.058], [5.003, -0.022, 17.055], [5.304, 8.83, 20.77], [5.501, 8.606, 17.432], [8.026, 5.332, 20.576], [3.954, 6.14, 16.567], [9.076, -0.083, 15.199], [3.056, 8.083, 13.296], [3.238, 3.702, 14.2], [4.303, 1.964, 16.956], [1.784, 0.028, 15.723], [3.804, 6.052, 14.116], [6.206, 5.358, 13.575], [1.393, 8.175, 13.563], [5.646, 4.122, 15.79], [9.492, 5.157, 16.746]]}, "run_times": ["melt and quench of 2 cells with the learned potential PET-MAD, 64 runs (154 atoms): 1,842 to 5,367 s each on 4 vCPUs (AMD EPYC, Intel Xeon).", "r²SCAN relaxation, 128 runs (154 atoms): 109 to 813 s each on 16 vCPUs (AMD EPYC, Intel Xeon).", "HSE06 single point, 4 runs (154 atoms): 447 to 645 s each on 16 vCPUs (AMD EPYC)."]}